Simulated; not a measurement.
{"formula": "Y4SbTe2Se", "space_group": "P2/m", "property": "optical response and colour of a metal", "method": {"name": "r²SCAN+rVV10", "program": "dft", "known_error": "In our tests on 21 metals, its reflectance near 633 nm missed the measured one by 4 percentage points in the median, but by 19 to 28 in copper, TiN and AuAl₂, and in an earlier test by 38 in VN."}, "notes": ["The spectrum is that of independent particles, without local fields or spin–orbit coupling. The free electrons' damping isn't calculated, but taken as 0.1 eV. The transitions between bands are smeared by 0.1 eV, and their lifetimes, which would smooth peaks and dips, are left out.", "A reflectance is a flat surface's at normal incidence, and the colour is that of its mirror reflection in daylight. They and ε are means over polarisations. The film is free-standing and has that mean ε, and the sunlight is AM1.5G. The sphere is far smaller than the wavelength, and a value for a range is a mean over photon energy. The dip is the lowest clear local minimum from 390 to 750 nm, and its place is only rough.", "The lowest plasmon is taken as the first energy at which ε₁ rises through zero with an ε₂ under 2, or under 5 if that zero is sharp. The strongest peak of energy loss can lie far higher. Over 8 eV ε₁ often grazes zero, so the plasmon can be many eV wide, and another zero could have counted. Its energy hasn't been tested against measurement."], "structure": {"cell": {"a": 7.39, "b": 4.265, "c": 7.484, "beta": 109.34}, "sites": [["Y", "2m", 0.269, 0, 0.7759], ["Y", "2n", 0.2551, 0.5, 0.2312], ["Sb", "1a", 0, 0, 0], ["Te", "1f", 0, 0.5, 0.5], ["Te", "1g", 0.5, 0, 0.5], ["Se", "1e", 0.5, 0.5, 0]], "relaxed_in": "r²SCAN+rVV10", "starting_structure": "a calculated one from the Alexandria database"}, "values": {"unscreened_plasma_energy_of_free_electrons_eV": 3.67, "least_unscreened_plasma_energy_over_polarisations_eV": 3.15, "polarisation_of_plasmon_and_onset": "in the direction in which the crystal conducts best", "lowest_plasmon_eV": 15.77, "interband_onset_eV": null, "reflectance_percent": {"450 nm": 25, "550 nm": 22, "633 nm": 23, "650 nm": 25}, "permittivity_at_633_nm": {"ε1": 1.4, "ε2": 4.4}, "dip_in_reflectance": {"wavelength_nm": 570, "reflectance_percent": 22}, "interband_ε2": {"0.5 eV": 32, "0.75 eV": 20, "1 eV": 16, "1.25 eV": 8.8, "1.5 eV": 5.6, "2 eV": 4.2, "3 eV": 5.4, "5 eV": 8.6}, "colour_CIELAB": {"L*": 55, "a*": 2, "b*": -4, "C*": 4}, "sunlight_absorbed_by_an_opaque_piece_percent": 55, "daylight_through_a_10_nm_film_percent": 63, "width_of_hyperbolic_range_eV": 0.0, "absorption_of_a_small_sphere_in_water_um2_per_um3": {"400 to 700 nm": 17, "700 to 1350 nm": 18}, "mean_interband_ε2_from_800_to_2500_nm": 15}, "ground_state": {"method": "r²SCAN+rVV10", "program": "dft", "energy_above_hull_meV_per_atom": 33, "magnetic_order": "none"}, "notes_on_the_results": {"notes": ["The free electrons' plasma energy is 3.67 eV (4.0 along b, 3.8 at 20° from a and 3.1 at 39° from c). The plasmon is given for light polarised in the direction in which the crystal conducts best. That polarisation's ε₁ first rises through zero at 1.77 eV, but with an ε₂ of 3.1 that is too damped to count as a plasmon. With such a loss a zero counts only if its width is under a fifth of its energy, and this one's width is 0.50 eV. The lowest zero that is sharp, or has little loss, is the plasmon at 15.77 eV.", "Up to 8 eV, the mean ε₂ of the transitions between bands has a local peak of 9.0 at 4.6 eV. For light polarised in the direction in which the crystal conducts best, the ε₂ of the transitions between bands is already over 1 at 0.3 eV, the lowest energy that is looked at, so no onset is given. A clear window, in which it stays under 1 just above the plasmon, is looked for only where the plasmon lies under 5 eV.", "At 633 nm, by axis, ε is 0.77 + 5.6i at 52° from c, 1.4 + 4.1i at 32° from a and 2.0 + 3.5i along b. Depending on the polarisation, the reflectance runs from 18 to 31%, a contrast of 12 points by the unrounded values.", "Between 0.5 and 5 eV, a small sphere of it in water absorbs with its most prominent peak at 1.60 eV, where its cross-section for each volume is 36 μm² per μm³ and ε is −2.5 + 3.2i for the polarisation that absorbs most. The sphere's plasmon needs ε₁ near −3.5 and a small ε₂.", "From 0.71 eV to 0.89 eV, ε₁ is negative for one polarisation and positive for another, and that is the widest of several such stretches. But to count as hyperbolic it has to be larger in size than ε₂ in both, and no such range is 0.05 eV wide. Within that stretch it comes nearest at 0.80 eV, where ε is −32 + 15i along b and 1.8 + 28i nearly perpendicular to the ab plane."]}, "run_times": {"this_property": ["r²SCAN+rVV10 single point with independent-particle optics (8 atoms, 250 k-points, 135 bands, k·p interpolation between the k-points): 44 s on 16 vCPUs (AMD EPYC)."]}}